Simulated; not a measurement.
{"formula": "Nb3AsTe3", "space_group": "P6_3/m", "property": "electron–phonon coupling and superconductivity", "method": {"name": "Harmonic phonons and their coupling to the electrons by linear response in r²SCAN, without spin–orbit coupling, and then the isotropic Eliashberg equations, with an assumed μ* of 0.13, the conventional value (arXiv:cond-mat/9604124), which we take at the phonons' root mean square energy", "program": "dft", "known_error": "In our tests on 39 superconductors it gave 0.3 to 5.5 times the measured transition temperature, and typically 1.3 times, on 20 its λ was typically 1.5 times the value inferred from experiment, and a few metals that hardly superconduct, or don't, got transitions of up to 12 K."}, "notes": ["The mesh of phonons stands for a supercell 14 Å wide. The electrons' smearing of 0.4 eV, with which the phonons were calculated, can hide a weak charge-density wave. For the sums over the Fermi surface, the phonons and their coupling were interpolated onto a much denser mesh.", "A transition temperature of zero means that none was found down to 0.1 K."], "caution": "Some of these results are doubtful; see the notes after them.", "values": {"electron_phonon_coupling_lambda": 0.29, "lambda_by_the_element_that_moves": {"Nb": 0.12, "As": 0.03, "Te": 0.14}, "three_lowest_branches_share_of_lambda_percent": 12, "most_strongly_coupled_share_of_the_zone_that_gives_half_of_lambda_percent": 28, "superconducting_temperature_K": 0.0, "superconducting_temperature_at_other_mu_star_K": {"0.10": 0, "0.16": 0}, "superconducting_temperature_anisotropic_K": 0.0, "sommerfeld_coefficient_with_phonon_enhancement_mJ_per_K2_per_mol_of_formula_units": 6.9, "states_of_both_spins_at_fermi_level_per_eV_per_atom": 0.33, "plasma_energy_eV": 1.6, "root_mean_square_fermi_speed_1e6_m_per_s": 0.28, "coupling_weighted_logarithmic_mean_phonon_energy_meV": 15, "coupling_weighted_root_mean_square_phonon_energy_meV": 18, "lambda_times_mean_square_phonon_energy_meV2": 93, "phonon_energy_below_which_half_of_lambda_lies_meV": 14, "highest_phonon_energy_meV": 32}, "structure": {"cell": {"a": 10.495, "c": 3.581}, "sites": [["Nb", "6h", 0.5043, 0.1256, 0.25], ["As", "2c", "1/3", "2/3", 0.25], ["Te", "6h", 0.3305, 0.2788, 0.25]], "relaxed_in": "r²SCAN", "starting_structure": "a calculated one from the Materials Project"}, "ground_state": {"method": "r²SCAN", "program": "dft", "energy_above_hull_meV_per_atom": 0, "magnetic_order": "none"}, "notes_on_the_results": {"notes": ["The density of states is averaged over much less than 0.1 eV, and a mean over that range differs from it.", "With an eighth of the points on the mesh for the Fermi surface, λ comes out within 1%. The density of states on the mesh for the Fermi surface is 4% below the converged one, so λ is probably about as much too low. The figure that is given for the states at the Fermi level is the converged one, and not the mesh's. The phonons' own mesh wasn't refined."]}, "run_times": {"this_property": ["r²SCAN single point, 2 runs (14 atoms): 6 s (63 k-points) and 16 s (350 k-points) on 4 vCPUs.", "r²SCAN relaxation (14 atoms, 176 k-points, 4 steps): 14 s on 4 vCPUs (Intel Xeon 6975P-C).", "r²SCAN DFPT electron–phonon coupling with its ground state, Boltzmann resistivity and Eliashberg equations (14 atoms, 128 k-points, 16-point q-mesh, 3,456-point fine k- and q-mesh): 21 min on 60 vCPUs (Intel Xeon).", "Together these used 21 vCPU-hours."]}}